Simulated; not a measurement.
{"formula": "KAg2RuBr8", "space_group": "P-1", "property": "band gap", "method": {"name": "HSE06, without phonons or spin–orbit coupling", "program": "The DFT code, with its own PAW data", "known_error": "In our one test on a magnet of a 4d or 5d metal HSE06's gap was about 2 eV wider than the measured one, and in 44 magnetic insulators of 3d metals it missed by 0.7 eV on average."}, "notes": ["The remaining notes are on the crystal's structure and ground state.", "Without a U, r²SCAN+rVV10 can turn an insulating oxide or halide with moments into a metal.", "r²SCAN+rVV10 can give a metal moments that are too large, or that the real one lacks, and can choose the wrong order."], "caution": "The crystal's structure or ground state is in some doubt; see the notes after the results.", "values": {"band_gap_eV": 0.13, "gap_type": null, "least_direct_gap_eV": null}, "structure": {"cell": {"a": 6.251, "b": 6.653, "c": 8.679, "alpha": 90.62, "beta": 94.18, "gamma": 110.88}, "sites": [["K", "1a", 0, 0, 0], ["Ag", "2i", -0.0015, 0.5261, 0.2367], ["Ru", "1b", 0, 0, 0.5], ["Br", "2i", 0.2384, 0.2492, 0.3173], ["Br", "2i", 0.2346, 0.7676, 0.4825], ["Br", "2i", 0.2682, 0.2249, 0.7146], ["Br", "2i", 0.2938, 0.6939, -0.0129]], "relaxed_in": "r²SCAN+rVV10", "starting_structure": "a calculated one from the Alexandria database"}, "ground_state": {"method": "r²SCAN+rVV10", "program": "dft", "energy_above_hull_meV_per_atom": 41, "band_gap_eV": 0.0, "magnetic_order": "antiferromagnetic"}, "notes_on_the_results": {"notes": ["The band edges were sought over the whole zone, but the least direct gap wasn't.", "HSE06's state is the lowest that the DFT code found in a search among other orbitals, spin states and valences, in the ground state's cell and magnetic order.", "It lies 0.5 meV per atom below the state that HSE06 reaches without a search, which has no gap.", "So the result hangs on a very small difference in energy.", "Atoms of Ag whose moments are alike in size in r²SCAN+rVV10, at about 0.08 μB, have from 0.04 to 0.20 μB in it.", "Its electrons have less symmetry than the structure, which wasn't relaxed in that state.", "A distortion would probably widen the gap.", "The search can miss a lower state, and doesn't try orders of the charges or orbitals that need a larger cell.", "The gap is from a k-mesh of 16 points, and is 14% narrower on one of 72.", "The remaining notes are on the crystal's structure and ground state.", "The ground state leaves out spin–orbit coupling, which is strong on Ru, and can change or remove the moments, and with them the order and any gap."]}, "run_times": {"this_property": ["HSE06 single point (24 atoms, 16 k-points, spin-polarised): 41 s on 16 vCPUs (Intel Xeon).", "HSE06 search for a lower state of the electrons (24 atoms, 16 k-points, spin-polarised): 8.5 min on 16 vCPUs (Intel Xeon).", "HSE06 single point with a search for the band edges (24 atoms, 16 k-points, spin-polarised): 48 s on 16 vCPUs (Intel Xeon).", "HSE06 single point with a search for the band edges, on a denser k-mesh (24 atoms, 72 k-points, spin-polarised): 3.1 min on 16 vCPUs (Intel Xeon).", "Together these used 3.5 vCPU-hours."]}}